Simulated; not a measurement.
{"subject": "Diffusion of B along the Σ3 (111)[1-10] symmetric tilt boundary of Al (fcc)", "series": ["Solutes and the host's own atoms diffusing along the Σ3 (111)[1-10] symmetric tilt boundary of Al (fcc), in which the moving element changes", "Diffusion of B along grain boundaries of Al (fcc), in which the boundary changes", "Diffusion of B along the Σ3 (111)[1-10] symmetric tilt boundary of metals, in which the host changes"], "method": "Plane-wave PAW r²SCAN, at a cutoff of 300 eV, with no spin–orbit coupling, zero-point energy, tunnelling or entropy. The periodic cell has 144 sites and one defect, 9.8 Å from its images. Its size is fixed, as are the atoms at its second boundary, 13.9 Å away. The perfect crystal's cell has 108 sites, and meshes that are about as dense. A learned potential proposed the defect's forms and the hops between them, some of several atoms at once, within about 4.5 Å of the boundary. An optimiser of ours then relaxed on r²SCAN's forces the forms that might be lowest, and the forms and saddles of the lowest routes, aiming at 0.03 eV/Å, on 6 k-points and with a Gaussian smearing of 0.25 eV. Those runs had no spin. Hops in which atoms pass from site to site in a ring round the cell were left out. Each relaxed hop was traced from end to end, in steps that move no atom by more than about 1 Å, so a short one may have no points but its ends and its top. No frequencies were calculated. Each energy is a single point on 24 k-points, with a search for lower electronic states, extrapolated from a smearing of 0.15 eV. There the program solves a few k-points and interpolates to the rest, and the search's trials take a coarser mesh. The other methods are such single points on r²SCAN's deciding structures, on 24 k-points, scaled to their own volume of Al: PBEsol (300 eV, lengths × 1.0048) and RPBE (300 eV, lengths × 1.0177). Lengths, charges and moments are r²SCAN's. A route is a chain of hops that carries B on without end, at least partly along the named direction, and its migration barrier is its highest point over that defect's lowest form. Each activation energy counts from the lowest state in its own cell, so where the boundary binds the mover it can have a higher one than the crystal and still carry more. An activation energy adds the cost of forming that defect from the lowest state of B in the same cell, with the host's atoms taken from or given to the perfect crystal. B was made to travel only as an interstitial.", "known_errors": "In random cases without a gap, a second search, twice as hard and on another potential, changed the easiest direction's value by 0.03 eV on average (2% of the mean value), and by over 0.1 eV in 4 of 32, and the other direction's by 0.02 eV on average (1% of the mean value), and by over 0.1 eV in 3 of 32. In tests, mostly of metals' grain boundaries, a new search in a cell of about twice the area changed the easiest direction's value by 0.15 eV on average (8% of the mean value), and by over 0.1 eV in 7 of 12, and the other direction's by 0.13 eV on average (6% of the mean value), and by over 0.1 eV in 3 of 11. One ordered boundary or interface at 0 K isn't a real one, which is more disordered and has many routes.", "lab_check": "This sort missed its lab check, of activation energies in metals. Differences between guests in one metal were off by 0.41 eV, or 148% of their measured size. Differences between metals' self-diffusion were off by 0.50 eV, or 54% of their measured size. Most guests' measurements are of the triple product, which includes segregation, and were compared with the route's top over the guest in the perfect crystal. The median of three of our higher-energy boundaries stood for a polycrystal. Each was taken in its easiest direction, though a real polycrystal needs the harder ones too.", "clean_boundary": {"method": "r²SCAN", "crystal": "fcc", "sigma": 3, "disorientation_deg": 60.0, "energy_J_m2": 0.067, "excess_volume_A": 0.03, "work_of_separation_J_m2": 1.82, "roomiest_hole_radius_A": 2.0, "roomiest_hole_radius_in_the_bulk_A": 2.0, "repeat_in_coincidence_cells": 1, "found_by": "A search of 4,520 trials on interatomic potentials, ranked by the learned PET-MAD, varied the grains' slide, the boundary's number of atoms and its repeat, at the crystal's composition. r²SCAN relaxed the lowest candidates, and this is the lowest of those that ended soundly, or the simplest that ties with it."}, "in_the_perfect_crystal": [{"defect": "B on a site", "searched": {"PET-MAD": {"starts": 5, "forms": 1}, "r²SCAN": {"forms": 1}}, "forms": [{"form": "A", "B": {"neighbours_A": {"Al": [2.1, 2.1, 2.1, 2.1, 2.22]}, "next_atom_beyond_those_A": 3.39, "Voronoi_volume_A3": 13.4, "from_the_nearest_Al_site_A": 1.82}, "over_the_lowest_form_eV": {"r²SCAN": 0.0}}], "lowest_form_over_the_lowest_state_of_B_here_eV": {"r²SCAN": 0.62}}, {"defect": "B as an interstitial", "searched": {"PET-MAD": {"starts": 19, "forms": 1, "paths": 3}, "r²SCAN": {"forms": 1, "paths": 1}}, "forms": [{"form": "A", "B": {"neighbours_A": {"Al": [2.12, 2.12, 2.12, 2.12, 2.12, 2.12]}, "next_atom_beyond_those_A": 3.52, "Voronoi_volume_A3": 9.5}, "over_the_lowest_form_eV": {"r²SCAN": 0.0}}], "lowest_form_over_the_lowest_state_of_B_here_eV": {"r²SCAN": 0.0, "PBEsol": 0.0, "RPBE": 0.0}, "main_hops": [{"hop": 1, "between_forms": ["A", "A"], "atoms_that_move_A": [["B", 2.82]], "B_at_the_top": {"neighbours_A": {"Al": [1.97, 1.97, 2.31, 2.31, 2.31, 2.31]}, "next_atom_beyond_those_A": 3.18, "Voronoi_volume_A3": 10.5}, "top_over_its_two_ends_eV": {"r²SCAN": [1.02, 1.02]}, "top_over_the_lowest_form_eV": {"r²SCAN": 1.02}}], "lowest_route_in_any_direction": {"hops_in_a_repeat": 1, "repeat_A": 2.83, "highest_hop": 1, "migration_barrier_eV": {"r²SCAN": 1.02, "PBEsol": 0.89, "RPBE": 0.84}}}], "at_the_boundary": [{"defect": "B on a site", "searched": {"PET-MAD": {"starts": 10, "forms": 3}, "r²SCAN": {"forms": 2}}, "forms": [{"form": "A", "B": {"height_A": 3.37, "neighbours_A": {"Al": [2.1, 2.1, 2.1, 2.1, 2.2]}, "next_atom_beyond_those_A": 3.41, "Voronoi_volume_A3": 13.4, "from_the_nearest_Al_site_A": 1.84}, "over_the_lowest_form_eV": {"r²SCAN": 0.0}}], "lowest_form_over_the_lowest_state_of_B_here_eV": {"r²SCAN": 0.83, "PBEsol": 0.96, "RPBE": 0.85}}, {"defect": "B as an interstitial", "searched": {"PET-MAD": {"starts": 32, "forms": 3, "paths": 14}, "r²SCAN": {"forms": 1, "paths": 1, "further_tops_looked_at": 1}}, "forms": [{"form": "A", "B": {"height_A": 1.23, "neighbours_A": {"Al": [2.11, 2.11, 2.11, 2.13, 2.13, 2.13]}, "next_atom_beyond_those_A": 3.48, "Voronoi_volume_A3": 9.5}, "over_the_lowest_form_eV": {"r²SCAN": 0.0}}], "lowest_form_over_the_lowest_state_of_B_here_eV": {"r²SCAN": 0.0, "PBEsol": 0.0, "RPBE": 0.0}, "main_hops": [{"hop": 1, "between_forms": ["A", "A"], "atoms_that_move_A": [["B", 2.8]], "B_at_the_top": {"height_A": 1.09, "neighbours_A": {"Al": [1.99, 2.0, 2.27, 2.28, 2.29, 2.29]}, "next_atom_beyond_those_A": 3.22, "Voronoi_volume_A3": 10.5}, "top_over_its_two_ends_eV": {"r²SCAN": [0.98, 0.98]}, "top_over_the_lowest_form_eV": {"r²SCAN": 0.98}}], "lowest_route_along_[1-10]": {"hops_in_a_repeat": 1, "repeat_A": {"[1-10]": 2.82, "[11-2]": 0.0}, "highest_hop": 1, "migration_barrier_eV": {"r²SCAN": 0.98, "PBEsol": 0.85, "RPBE": 0.81}}, "lowest_route_along_[11-2]": {"hops_in_a_repeat": 1, "repeat_A": {"[1-10]": 1.41, "[11-2]": 2.45}, "highest_hop": 1, "migration_barrier_eV": {"r²SCAN": 0.98, "PBEsol": 0.85, "RPBE": 0.81}}}], "result": {"in the perfect crystal": {"carried_in_r²SCAN_by": "B as an interstitial", "activation_energy_eV": {"r²SCAN": 1.02, "PBEsol": 0.89, "RPBE": 0.84}}, "along [1-10]": {"carried_in_r²SCAN_by": "B as an interstitial", "activation_energy_eV": {"r²SCAN": 0.98, "PBEsol": 0.85, "RPBE": 0.81}}, "along [11-2]": {"carried_in_r²SCAN_by": "B as an interstitial", "activation_energy_eV": {"r²SCAN": 0.98, "PBEsol": 0.85, "RPBE": 0.81}}, "segregation_energy_eV_negative_if_bound": {"r²SCAN": -0.27, "PBEsol": -0.25, "RPBE": -0.25}, "easiest_top_over_the_lowest_state_in_the_perfect_crystal_eV": {"r²SCAN": 0.71, "PBEsol": 0.6, "RPBE": 0.55}, "easiest_direction_less_the_perfect_crystal_eV": {"r²SCAN": -0.04, "PBEsol": -0.04, "RPBE": -0.03}, "agreement": "In r²SCAN, PBEsol and RPBE the difference is within 0.05 eV of zero.", "with_the_segregation_energy_counted": {"about": "That difference plus the segregation energy is the change in the activation energy of the flux of B, while it's dilute and in equilibrium with the perfect crystal. A strongly bound one soon fills its sites, and then gains less.", "easiest_direction_less_the_perfect_crystal_eV": {"r²SCAN": -0.31, "PBEsol": -0.29, "RPBE": -0.29}, "agreement": "The methods agree on the sign. In r²SCAN, PBEsol and RPBE that flux has a lower activation energy along the boundary. They span 0.02 eV, or 6% of the largest."}, "log10_rates": {"about": "The common logarithm of (kT/h) exp(−E/kT), per second, with that activation energy as E. The prefactor is assumed, and entropies and correlation are left out, so it may be off by a few powers of ten.", "at_100_C": {"easiest direction": {"r²SCAN": -0.3, "PBEsol": 1.4, "RPBE": 2.0, "spread": 2.3}, "perfect crystal": {"r²SCAN": -0.9, "PBEsol": 0.9, "RPBE": 1.5, "spread": 2.4}}, "at_400_C": {"easiest direction": {"r²SCAN": 5.8, "PBEsol": 6.8, "RPBE": 7.1, "spread": 1.3}, "perfect crystal": {"r²SCAN": 5.5, "PBEsol": 6.5, "RPBE": 6.9, "spread": 1.4}}}}, "structures": {"of": "B as an interstitial, at the boundary, relaxed in r²SCAN", "cell_A": [[8.4739, 4.8924, 0.0], [-8.4739, 4.8924, 0.0], [0.0, 0.0, 27.7267]], "boundary_at_z_A": 13.86, "symbols": "Al Al Al Al Al Al Al Al Al Al Al Al Al Al Al Al Al Al Al Al Al Al Al Al Al Al Al Al Al Al Al Al Al Al Al Al Al Al Al Al Al Al Al Al Al Al Al Al Al Al Al Al Al Al Al Al Al Al Al Al Al Al Al Al Al Al Al Al Al Al Al Al Al Al Al Al Al Al Al Al Al Al Al Al Al Al Al Al Al Al Al Al Al Al Al Al Al Al Al Al Al Al Al Al Al Al Al Al Al Al Al Al Al Al Al Al Al Al Al Al Al Al Al Al Al Al Al Al Al Al Al Al Al Al Al Al Al Al Al Al Al Al Al Al B", "lowest_form_A": [[-4.94, 6.12, 0.0], [-3.53, 3.67, 0.0], [-2.12, 6.12, 0.0], [-0.71, 8.56, 0.0], [-0.71, 3.67, 0.0], [0.71, 6.12, 0.0], [2.12, 8.56, 0.0], [0.71, 1.22, 0.0], [2.12, 3.67, 0.0], [3.53, 6.12, 0.0], [4.94, 3.67, 0.0], [6.36, 6.12, 0.0], [-3.53, 5.3, 2.32], [-3.53, 6.93, 4.62], [-4.94, 6.12, 6.92], [-3.53, 5.3, 9.22], [-3.5, 6.95, 11.5], [-4.87, 6.16, 13.8], [-3.47, 6.96, 16.21], [-3.52, 5.32, 18.51], [-4.93, 6.12, 20.82], [-3.52, 6.93, 23.12], [-3.53, 5.3, 25.41], [-2.12, 2.85, 2.32], [-2.11, 4.49, 4.61], [-3.53, 3.67, 6.91], [-2.12, 2.86, 9.22], [-2.1, 4.49, 11.52], [-3.49, 3.66, 13.83], [-2.1, 4.5, 16.18], [-2.13, 2.87, 18.5], [-3.53, 3.67, 20.81], [-2.12, 4.49, 23.12], [-2.12, 2.85, 25.41], [-0.7, 5.3, 2.32], [-0.7, 6.94, 4.61], [-2.11, 6.12, 6.92], [-0.7, 5.3, 9.22], [-0.7, 6.93, 11.52], [-2.11, 6.12, 13.86], [-0.7, 6.93, 16.18], [-0.7, 5.3, 18.5], [-2.11, 6.12, 20.81], [-0.7, 6.93, 23.12], [-0.71, 5.3, 25.41], [0.71, 7.75, 2.32], [0.71, 9.38, 4.61], [-0.7, 8.56, 6.91], [0.71, 7.75, 9.22], [0.71, 9.38, 11.54], [-0.73, 8.55, 13.83], [0.62, 9.33, 16.27], [0.72, 7.73, 18.52], [-0.7, 8.57, 20.81], [0.71, 9.38, 23.11], [0.71, 7.75, 25.41], [0.71, 2.86, 2.32], [0.71, 4.49, 4.61], [-0.7, 3.67, 6.92], [0.71, 2.86, 9.22], [0.71, 4.49, 11.52], [-0.69, 3.68, 13.86], [0.7, 4.5, 16.18], [0.7, 2.86, 18.51], [-0.71, 3.68, 20.81], [0.71, 4.48, 23.12], [0.7, 2.86, 25.41], [2.12, 5.3, 2.32], [2.12, 6.94, 4.61], [0.71, 6.12, 6.92], [2.12, 5.3, 9.22], [2.13, 6.92, 11.51], [0.71, 6.13, 13.86], [2.13, 6.88, 16.21], [2.12, 5.29, 18.5], [0.71, 6.11, 20.81], [2.12, 6.93, 23.12], [2.12, 5.3, 25.41], [3.53, 7.75, 2.32], [3.54, 9.38, 4.61], [2.12, 8.57, 6.92], [3.53, 7.75, 9.22], [3.54, 9.38, 11.53], [2.13, 8.5, 13.8], [3.64, 9.32, 16.27], [3.53, 7.74, 18.51], [2.12, 8.55, 20.82], [3.53, 9.38, 23.11], [3.53, 7.74, 25.41], [2.12, 0.41, 2.32], [2.12, 2.04, 4.61], [0.71, 1.23, 6.92], [2.12, 0.41, 9.24], [2.12, 2.05, 11.53], [0.66, 1.26, 13.81], [2.13, 2.16, 16.27], [2.13, 0.41, 18.57], [0.7, 1.23, 20.82], [2.12, 2.04, 23.11], [2.12, 0.41, 25.41], [3.53, 2.86, 2.32], [3.54, 4.49, 4.61], [2.12, 3.67, 6.91], [3.54, 2.86, 9.22], [3.54, 4.49, 11.52], [2.13, 3.71, 13.83], [3.55, 4.49, 16.18], [3.55, 2.86, 18.51], [2.12, 3.67, 20.81], [3.53, 4.49, 23.12], [3.53, 2.85, 25.41], [4.94, 5.3, 2.32], [4.95, 6.94, 4.61], [3.54, 6.12, 6.92], [4.95, 5.3, 9.22], [4.95, 6.93, 11.52], [3.55, 6.12, 13.86], [4.95, 6.92, 16.18], [4.95, 5.3, 18.5], [3.54, 6.11, 20.81], [4.94, 6.93, 23.12], [4.94, 5.3, 25.41], [6.36, 2.85, 2.32], [6.36, 4.49, 4.61], [4.95, 3.67, 6.92], [6.36, 2.86, 9.22], [6.36, 4.49, 11.52], [4.95, 3.68, 13.86], [6.36, 4.5, 16.18], [6.38, 2.86, 18.5], [4.95, 3.68, 20.81], [6.36, 4.49, 23.12], [6.36, 2.85, 25.41], [7.77, 5.3, 2.32], [7.77, 6.94, 4.61], [6.36, 6.12, 6.92], [7.77, 5.3, 9.22], [7.76, 6.94, 11.51], [6.37, 6.12, 13.86], [7.73, 6.96, 16.21], [7.76, 5.32, 18.52], [6.35, 6.12, 20.81], [7.77, 6.94, 23.12], [7.77, 5.3, 25.41], [-6.34, 5.31, 15.09]], "top_of_the_easiest_route_A": [[-4.94, 6.12, 0.0], [-3.53, 3.67, 0.0], [-2.12, 6.12, 0.0], [-0.71, 8.56, 0.0], [-0.71, 3.67, 0.0], [0.71, 6.12, 0.0], [2.12, 8.56, 0.0], [0.71, 1.22, 0.0], [2.12, 3.67, 0.0], [3.53, 6.12, 0.0], [4.94, 3.67, 0.0], [6.36, 6.12, 0.0], [-3.49, 5.28, 2.31], [-3.46, 6.9, 4.6], [-4.86, 6.08, 6.9], [-3.41, 5.24, 9.18], [-3.32, 6.93, 11.38], [-4.51, 5.89, 13.4], [-3.68, 7.0, 16.11], [-3.63, 5.37, 18.45], [-5.01, 6.16, 20.82], [-3.58, 6.97, 23.13], [-3.56, 5.32, 25.42], [-2.08, 2.83, 2.31], [-2.05, 4.46, 4.6], [-3.44, 3.62, 6.89], [-2.0, 2.8, 9.22], [-1.99, 4.43, 11.52], [-3.38, 3.54, 13.84], [-2.2, 4.55, 16.17], [-2.22, 2.93, 18.51], [-3.61, 3.73, 20.81], [-2.18, 4.53, 23.14], [-2.15, 2.88, 25.42], [-0.67, 5.28, 2.31], [-0.64, 6.9, 4.6], [-2.02, 6.07, 6.89], [-0.59, 5.24, 9.22], [-0.54, 6.88, 11.51], [-1.91, 6.09, 13.83], [-0.78, 7.0, 16.2], [-0.81, 5.38, 18.51], [-2.2, 6.17, 20.81], [-0.76, 6.96, 23.12], [-0.74, 5.32, 25.42], [0.74, 7.73, 2.31], [0.77, 9.35, 4.6], [-0.61, 8.53, 6.89], [0.83, 7.7, 9.21], [0.86, 9.33, 11.54], [-0.55, 8.55, 13.87], [0.61, 9.42, 16.25], [0.63, 7.79, 18.53], [-0.78, 8.61, 20.82], [0.66, 9.41, 23.13], [0.68, 7.77, 25.42], [0.74, 2.84, 2.31], [0.77, 4.46, 4.6], [-0.62, 3.63, 6.91], [0.81, 2.8, 9.21], [0.85, 4.41, 11.55], [-0.56, 3.61, 13.88], [0.62, 4.59, 16.23], [0.54, 2.97, 18.66], [-0.81, 3.74, 20.87], [0.66, 4.52, 23.14], [0.68, 2.87, 25.42], [2.15, 5.28, 2.31], [2.18, 6.9, 4.6], [0.8, 6.08, 6.91], [2.22, 5.24, 9.21], [2.26, 6.84, 11.51], [0.84, 6.07, 13.86], [2.06, 7.02, 16.2], [2.04, 5.37, 18.53], [0.63, 6.16, 20.83], [2.07, 6.96, 23.12], [2.09, 5.32, 25.42], [3.57, 7.73, 2.32], [3.6, 9.35, 4.6], [2.21, 8.52, 6.9], [3.65, 7.65, 9.16], [3.65, 9.22, 11.38], [2.25, 8.46, 13.8], [3.42, 9.5, 16.11], [3.45, 7.82, 18.5], [2.05, 8.6, 20.83], [3.48, 9.41, 23.13], [3.5, 7.77, 25.42], [2.16, 0.39, 2.31], [2.18, 2.01, 4.6], [0.79, 1.19, 6.9], [2.22, 0.35, 9.19], [2.25, 1.98, 11.46], [0.9, 1.18, 13.94], [1.84, 2.22, 16.56], [2.04, 0.44, 18.57], [0.63, 1.27, 20.85], [2.07, 2.07, 23.12], [2.09, 0.43, 25.42], [3.57, 2.83, 2.31], [3.6, 4.45, 4.6], [2.2, 3.63, 6.9], [3.64, 2.81, 9.19], [3.66, 4.41, 11.54], [2.27, 3.56, 13.94], [3.46, 4.58, 16.26], [3.48, 2.94, 18.57], [2.05, 3.73, 20.84], [3.49, 4.52, 23.13], [3.5, 2.88, 25.42], [4.98, 5.28, 2.31], [5.01, 6.9, 4.6], [3.62, 6.06, 6.89], [5.06, 5.24, 9.21], [5.08, 6.84, 11.52], [3.64, 6.02, 13.87], [4.87, 6.99, 16.2], [4.88, 5.37, 18.53], [3.47, 6.17, 20.82], [4.89, 6.97, 23.12], [4.91, 5.32, 25.42], [6.39, 2.83, 2.32], [6.42, 4.46, 4.6], [5.04, 3.63, 6.9], [6.51, 2.82, 9.16], [6.52, 4.44, 11.51], [5.12, 3.64, 13.8], [6.27, 4.52, 16.2], [6.27, 2.91, 18.5], [4.88, 3.73, 20.83], [6.31, 4.52, 23.13], [6.32, 2.88, 25.42], [7.8, 5.28, 2.31], [7.83, 6.9, 4.6], [6.44, 6.08, 6.91], [7.89, 5.26, 9.22], [7.91, 6.88, 11.55], [6.48, 6.06, 13.86], [7.65, 6.98, 16.23], [7.68, 5.36, 18.53], [6.29, 6.17, 20.83], [7.72, 6.97, 23.13], [7.74, 5.32, 25.42], [-5.6, 6.51, 14.96]]}, "run_times": ["search for forms and paths on the learned potential PET-MAD, 9 runs (108 to 145 atoms): 1 to 518 s each on 8 vCPUs (AMD EPYC 9755).", "search for forms and paths on the learned potential PET-MAD (145 atoms): 415 s on 16 vCPUs (Intel Xeon 6975P-C).", "force constants on the learned potential PET-MAD, from which DFT's optimiser starts, 3 runs (144 to 145 atoms): 52 to 115 s each on 8 vCPUs (AMD EPYC 9755).", "r²SCAN relaxations of forms, paths and saddles in the DFT code, 3 runs (144 to 145 atoms): 18 to 21 s each on one H100.", "r²SCAN single point, with a search for lower electronic states, in the DFT code, 6 runs (108 to 145 atoms): 12 to 18 s each on one H100.", "PBEsol stresses of the perfect crystal, for its lattice, in the DFT code (1 atoms): 4 s on 16 vCPUs (AMD EPYC).", "PBEsol single point, with a search for lower electronic states, in the DFT code, 6 runs (108 to 145 atoms): 11 to 20 s each on one H100.", "RPBE stresses of the perfect crystal, for its lattice, in the DFT code (1 atoms): 4 s on 16 vCPUs (AMD EPYC).", "RPBE single point, with a search for lower electronic states, in the DFT code, 6 runs (108 to 145 atoms): 11 to 17 s each on one H100.", "r²SCAN single point, with a search for lower electronic states, in the DFT code (144 atoms): 11 s on one H200.", "PBEsol single point, with a search for lower electronic states, in the DFT code (144 atoms): 13 s on one H200.", "RPBE single point, with a search for lower electronic states, in the DFT code (144 atoms): 90 s on 16 vCPUs (Intel Xeon 6975P-C).", "r²SCAN relaxations of forms, paths and saddles in the DFT code, 3 runs (108 to 109 atoms): 123 to 218 s each on 8 vCPUs (AMD EPYC 9755).", "r²SCAN single point, with a search for lower electronic states, in the DFT code (108 atoms): 95 s on 8 vCPUs (AMD EPYC).", "PBEsol single point, with a search for lower electronic states, in the DFT code (108 atoms): 39 s on 8 vCPUs (AMD EPYC).", "RPBE single point, with a search for lower electronic states, in the DFT code (108 atoms): 50 s on 8 vCPUs (AMD EPYC)."]}